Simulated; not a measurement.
{"formula": "Ba3SrMo2O9", "space_group": "P-3m1", "property": "relaxed structure and formation energy", "method": {"name": "r²SCAN+U (U = 2.7 eV on Mo)", "program": "dft", "known_error": "On oxides and halides with a U in our tests, it missed measured formation enthalpies by 0.03 eV per atom and volumes by 1% on average. Its competing phases and elements may have used any of our builds. Put on one zero, their energies agreed within 0.13 meV per atom in nine of ten, but about one magnetic run in fifty ended in another state."}, "notes": ["DFT took every step of the relaxation. No distortion of lower symmetry was looked for, except any that an order of spins or orbitals brings, so the crystal may be unstable against one.", "The hull is built from a list of measured and predicted phases of these elements, in the same method. Most of those were relaxed by a learned potential and then loosely by DFT, which in a few left the potential's cell as it was.", "The energies of the metals with a U, and of O₂, F₂ and Cl₂, each have a shift that is fitted to measured formation enthalpies.", "A label such as Ba1 counts that element's sites, in the structure's order.", "The formation energy is relative to bcc Ba, fcc Sr (ferromagnetic in r²SCAN, unlike the real metal; the moments lower that metal by about 8 meV per Sr atom), Mo's fitted energy and O₂'s fitted energy.", "Our list of phases has no other structure of this formula, so none was compared.", "Its gap is called direct or indirect in the zone of the magnetic cell, which is twice as large as the crystal's primitive cell and folds its bands.", "The gap in r²SCAN+U may be too narrow, but a U on Mo or W can also open a gap in a crystal that is really a metal.", "r²SCAN+U can choose the wrong magnetic order, or give one to a crystal that really has none.", "A U can give moments to a compound with one d electron that really has none, as it does the metal SrVO₃, and VO₂, whose ions really pair."], "caution": "Some of these results are doubtful; see the notes after them.", "structure": {"cell": {"a": 5.96, "c": 7.452}, "sites": [["Ba", "1a", 0, 0, 0], ["Ba", "2d", "1/3", "2/3", 0.3006], ["Sr", "1b", 0, 0, 0.5], ["Mo", "2d", "1/3", "2/3", 0.8373], ["O", "3e", 0.5, 0, 0], ["O", "6i", 0.1787, 0.8213, 0.7034]], "relaxed_in": "r²SCAN+U (U = 2.7 eV on Mo)", "before_relaxation": {"source": "a calculated one from the Alexandria database", "space_group": "P-3m1", "cell": {"a": 6.037, "c": 7.595}, "sites": [["Ba", "1a", 0, 0, 0], ["Ba", "2d", "1/3", "2/3", 0.2979], ["Sr", "1b", 0, 0, 0.5], ["Mo", "2d", "1/3", "2/3", 0.8365], ["O", "3e", 0.5, 0, 0], ["O", "6i", 0.1776, 0.8224, 0.7029]]}}, "values": {"formation_energy_eV_per_atom": -2.742, "energy_above_hull_meV_per_atom": 35, "band_gap_eV": 0.82, "gap_is_direct": false, "least_direct_gap_eV": 1.07, "density_g_per_cm3": 6.05, "volume_Å3_per_atom": 15.29, "magnetic_order": "antiferromagnetic", "kind_of_order_is_decided_in_this_method": true, "net_moment_μB_per_formula_unit": 0.0, "dimensions_of_bonding": 3, "is_polar": false, "nearest_neighbours_Å": {"Mo–O": 1.88, "Sr–O": 2.39, "Ba–O": 2.82}, "neighbours": {"Ba1": "12 O (6 at 2.88 and 6 at 2.98 Å) [BaO₁₂ cuboctahedron]", "Ba2": "12 O (3 at 2.82, 6 at 2.98 and 3 at 3.40 Å) [BaO₁₂ cuboctahedron]", "Sr": "6 O at 2.39 Å [SrO₆ octahedron, angles 84 to 96°]", "Mo": "6 O (3 at 1.88 and 3 at 2.10 Å) [MoO₆ octahedron, uneven bonds, angles 88 to 94°]", "O1": "2 Mo at 2.10 Å (180° apart) and 4 Ba (2 at 2.82 and 2 at 2.98 Å)", "O2": "1 Mo at 1.88 Å, 1 Sr at 2.39 Å and 4 Ba (1 at 2.88, 2 at 2.98 and 1 at 3.40 Å)"}, "shortest_distances_of_other_pairs_Å": {"Ba–Mo": 3.45, "Ba–Sr": 3.73}, "lowest_mixture_of_other_formulas": [{"formula": "Ba2SrMoO6", "space_group": "P2_1/c", "share_of_atoms": 0.667, "formation_energy_eV_per_atom": -2.845, "structure_is_from": "Alexandria"}, {"formula": "BaMoO3", "space_group": "P4/mmm", "share_of_atoms": 0.333, "formation_energy_eV_per_atom": -2.641, "structure_is_by_analogy": true}], "energy_above_that_mixture_meV_per_atom": 35, "lower_form_from_a_second_start": {"space_group": "C2", "cell": {"a": 10.477, "b": 5.866, "c": 7.465, "beta": 90.48}, "sites": [["Ba", "2a", 0, 0, 0], ["Ba", "4c", 0.168, 0.5126, 0.3144], ["Sr", "2b", 0, 0.0117, 0.5], ["Mo", "4c", 0.1632, 0.5078, 0.8344], ["O", "2a", 0, 0.4891, 0], ["O", "4c", 0.0732, 0.7092, 0.6839], ["O", "4c", 0.1063, 0.2411, 0.723], ["O", "4c", 0.1858, 0.0262, 0.3145], ["O", "4c", 0.232, 0.7348, 0.9942]]}}, "notes_on_the_results": {"notes": ["Through its 12 O, Ba1 shares faces with 6 Ba, 2 Sr and 6 Mo, and corners with 12 Ba. Through its 12 O, Ba2 shares faces with 6 Ba, 3 Sr and 5 Mo, and corners with 12 Ba. Through its 6 O, Sr shares faces with 8 Ba, and corners with 6 Mo. Through its 6 O, Mo shares faces with 8 Ba, and corners with 3 Sr and 3 Mo (Mo–O–Mo 180°).", "Started from a learned potential's guess instead, DFT relaxes the crystal into another form, with space group C2 and 15.29 Å³ per atom, which is 13 meV per atom lower, and which the energy above the hull doesn't count. That form is antiferromagnetic, with moments of up to 0.48 μB within atomic spheres.", "Neighbours in that form: Ba1 has 12 O at 2.75 to 3.13 Å [BaO₁₂ cuboctahedron]. Ba2 has 12 O at 2.73 to 3.51 Å [distorted BaO₁₂ cuboctahedron]. Sr has 6 O (2 at 2.37, 2 at 2.40 and 2 at 2.41 Å) [SrO₆ octahedron, angles 83 to 112°]. Mo has 6 O at 1.87 to 2.32 Å [MoO₆ octahedron, uneven bonds, angles 79 to 97°]. O1 has 2 Mo at 2.12 Å (174° apart) and 4 Ba (1 at 2.87, 2 at 2.93 and 1 at 3.00 Å). O2 and O4 have 1 Mo at 1.88 to 1.94 Å, 1 Sr at 2.37 to 2.40 Å and 4 Ba at 2.78 to 3.24 Å. O3 has 1 Mo at 1.87 Å, 1 Sr at 2.41 Å and 4 Ba (2 at 2.73 to 2.75 and 2 at 3.30 to 3.51 Å). O5 has 2 Mo at 1.92 and 2.32 Å (173° apart) and 4 Ba at 2.81 to 3.13 Å. The shortest Ba–Mo distance is 3.58 Å and Ba–Sr 3.69 Å.", "The other values and the later notes are of the crystal, and not of that form.", "Occupations of the d shells' natural orbitals, out of 1 for each spin, with U = 2.7 eV on Mo: Mo, majority 0.95, 0.40 × 2, 0.34 × 2 and minority 0.38 × 2, 0.31 × 2, 0.26.", "The electrons with a U may settle in several states, and this is the lowest that a search found in this cell."]}, "run_times": {"relaxation_and_ground_state": ["The learned potential PET-MAD, first guess at the structure, which DFT may not use (15 atoms): 11 s on 4 vCPUs (AMD EPYC).", "r²SCAN+U single point, 19 runs: from 9 s (15 atoms, 36 k-points, spin-polarised) to 40 s (15 atoms, 48 k-points, spin-polarised) on 4 vCPUs (AMD EPYC), summing to 7.4 min.", "r²SCAN+U single point, 18 runs (spin-polarised): from 11 s (30 atoms, 72 k-points, light settings) to 44 s (30 atoms, 80 k-points) on 16 vCPUs (AMD EPYC), summing to 5.2 min.", "r²SCAN+U search for the lowest filling of the orbitals, 5 runs (spin-polarised, light settings): from 14 s (30 atoms, 9 k-points) to 6.7 min (15 atoms, 18 k-points) on 4 vCPUs (AMD EPYC), summing to 13 min.", "r²SCAN+U relaxation, 6 runs (spin-polarised): from 7 s (15 atoms, 100 k-points, 2 steps) to 80 s (15 atoms, 100 k-points, 21 steps) on 16 vCPUs (AMD EPYC), summing to 3.0 min.", "r²SCAN+U single point with band energies, 3 runs (30 atoms, 144 k-points, spin-polarised): from 18 s (bands at 15 k-points) to 30 s (bands at 52 k-points) on 16 vCPUs (AMD EPYC), summing to 73 s.", "Together these used 3.9 vCPU-hours."]}}